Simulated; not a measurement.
{"formula": "SrAl4O7", "space_group": "Pmn2_1", "property": "large polarons", "method": {"name": "r²SCAN, by Fröhlich's model and Feynman's solution of it, from the band masses, the Born charges and the vibrations at Γ", "program": "dft", "known_error": "In our tests on six simple semiconductors and halides, the electrons' coupling lay within 20% of the value that follows from measurements in five (listed by Devreese, arXiv:cond-mat/0004497) and was half of it in CuCl (whose measured phonon we took from memory), and holes, edges of d or f bands and compounds of Pb, Bi or Po weren't tested."}, "notes": ["Masses are in electron masses, at the polar phonons' energy from each band edge, and α is the Fröhlich coupling. The model leaves out short-range forces, which can trap a carrier whatever its α.", "Here k is in the reciprocal vectors of the cell that is given.", "The remaining notes are on the crystal's structure and ground state.", "The gap in r²SCAN is typically 20 to 30% too narrow, by our tests."], "caution": "Some of these results are doubtful; see the notes after them.", "structure": {"cell": {"a": 12.759, "b": 5.13, "c": 4.879}, "sites": [["Sr", "2a", 0, 0.1382, 0], ["Al", "4b", 0.1186, 0.6739, 0.4429], ["Al", "4b", 0.249, 0.1751, 0.4315], ["O", "2a", 0, 0.794, 0.327], ["O", "4b", 0.1312, 0.7431, 0.7907], ["O", "4b", 0.1349, 0.3459, 0.3608], ["O", "4b", 0.2235, 0.8589, 0.2882]], "relaxed_in": "r²SCAN", "starting_structure": "a calculated one from the Alexandria database"}, "values": {"electron_frohlich_coupling": 3.84, "electron_polaron_binding_meV": 165, "electron_polaron_mass_m_e": 1.1, "hole_frohlich_coupling": 13.9, "hole_polaron_binding_meV": null, "hole_polaron_mass_m_e": null, "mean_longitudinal_polar_phonon_meV": 41}, "ground_state": {"method": "r²SCAN", "program": "dft", "energy_above_hull_meV_per_atom": 81, "magnetic_order": "none"}, "notes_on_the_results": {"notes": ["ε∞ is 2.67 and ε₀ is 11.3, and 1/ε∞ − 1/ε₀, as a mean over directions, is 0.285. The longitudinal polar modes that screen most lie between 12 and 119 meV. One mean stands for them only roughly.", "Electrons, at Γ: the conductivity mass is 0.43, and α uses ⟨√m⟩² = 0.43. Summed over the polar modes, α is 3.84, and with a mean phonon of 41 meV the length √(ħ/2mω) is 14.8 Å. The polaron is bound by 165 meV, and its mass is 1.1.", "Holes, at the zone-boundary point k = (0.5, 0.5, 0.5): the conductivity mass is 6.8, and α uses ⟨√m⟩² = 5.6, over 2 bands. Summed over the polar modes, α is 13.88, and with a mean phonon of 41 meV the length √(ħ/2mω) is 4.1 Å. The polaron is bound by 948 meV, and its mass is 4000. The bands' mixing, which is left out, would make the polaron heavier. By direction and band, the masses run from about 2.2 to 15 or more, so one mass stands for them only roughly. The polaron's binding and mass count as no value, since so strongly coupled a carrier may well trap itself and hop, which a large polaron's model doesn't describe.", "Each band within 0.12 eV of an edge is calculated out to 0.4 Å⁻¹ from it, and interpolated smoothly between the calculated directions. The conductivity mass is from the carriers' mean squared speed in those bands, by Boltzmann's weights. Their kT is set to two fifths of the phonons' energy, so that a parabolic band's current would be carried at that energy.", "For the coupling and the range of masses, a band is taken as a parabola in each direction, which understates α and the polaron's mass where it flattens further out. Where it doesn't reach the phonons' energy, the parabola is fitted where it comes nearest to that, and is rough. In the coupling, a split-off band counts by its Boltzmann factor at 300 K, or is left out if it's over 0.04 eV away and flat in some direction. A polaron's mass is the conductivity mass times the factor that Feynman's whole solution gives for the ellipsoid that best fits its band.", "The remaining notes are on the crystal's structure and ground state.", "Another structure of this formula, a measured one (COD 9007445) in space group C2/c, lies 68 meV per atom below the crystal."]}, "run_times": {"this_property": ["r²SCAN DFPT Γ-point phonons, permittivity and Born charges with their ground state (24 atoms, 32 k-points, further k-points of its own for the field's response): 53 s on 16 vCPUs (AMD EPYC).", "r²SCAN single point with band energies, 2 runs (24 atoms, 32 k-points, bands at 56 k-points): 15 to 16 s each on 16 vCPUs (AMD EPYC).", "Together these used 22 vCPU-minutes."]}}